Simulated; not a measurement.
{"formula": "PrN", "space_group": "Fm-3m", "property": "Seebeck coefficient against doping and temperature", "of": {"carriers": "electrons"}, "method": {"name": "Boltzmann equation at a constant relaxation time, on HSE06's bands without spin–orbit coupling, as our own script fitted them to its levels and r²SCAN's", "program": "Our DFT code and BoltzTraP2 26.3.1", "known_error": "In our tests on five undoped semimetals at 300 K, it had the wrong sign in two, and missed the measured coefficients by 8 to 79 μV/K, while it gave another, Fe₂VAl, a false gap of about 1 eV. In later tests with our DFT code on ScAs and WSi₂, whose bands overlap by over 1 eV, it had the right signs, and missed their small coefficients by up to 7 μV/K. In our tests on 16 doped crystals with gaps under 1 eV in r²SCAN, it missed 66 measured coefficients by 20 μV/K in the median, and nine in ten by under 70. Those tests were with spin–orbit coupling."}, "notes": ["BoltzTraP2 interpolated the bands from 262 k-points that symmetry leaves distinct, and misses further points near the edges by about 2 meV.", "The undoped values hang on the gap, and the coefficient above all on the assumption that electrons and holes have the same relaxation time. At 300 K they hold only for a perfect crystal, since a real one's defects can outnumber so few carriers. At 300 K the coefficient can be tens of μV/K off, since the sums count no state over 18 kT from the Fermi level.", "Each mass is that of one parabolic band with as many electrons and the same conductivity or Seebeck coefficient. Those are of the electrons alone, and count the undoped crystal's own among them.", "While one sign of carrier conducts, the coefficient depends on how the relaxation time changes with energy, and not on its length. The second set of values has scattering in proportion to the density of states, which in doped crystals missed measurements by more, nearly always falling short, and sometimes had the wrong sign.", "The highest power factor is sought among the dopings of 10¹⁷ to 10²¹ per cm³ that give the coefficient the carriers' own sign, and leave the Fermi level within 0.5 eV of the gap.", "Doping only moves the Fermi level in the static crystal's bands, which is crude at 10²¹ per cm³. Phonon drag and polarons are left out, and whether the crystal can be so doped or so heated isn't calculated.", "The remaining notes are on the crystal's structure and ground state.", "Pr is calculated as trivalent, with its 4f electrons held in the core, so their moment and levels are left out. Its PAW file is pslibrary's, regenerated with an added f projector that was set by agreement with VASP."], "caution": "Some of these results are doubtful; see the notes after them.", "structure": {"cell": {"a": 5.216}, "sites": [["Pr", "4a", 0, 0, 0], ["N", "4b", 0.5, 0.5, 0.5]], "relaxed_in": "r²SCAN", "starting_structure": "a measured one from the Crystallography Open Database"}, "values": {"net_doping_per_cm3": [1e+18, 1e+19, 1e+20, 1e+21], "seebeck_coefficient_microvolt_per_K": {"300 K": [-403, -213, -70, null], "600 K": [-437, -300, -129, null], "900 K": [-136, -290, -174, null]}, "seebeck_coefficient_with_scattering_by_density_of_states_microvolt_per_K": {"300 K": [-348, -164, -38, null], "600 K": [-423, -246, -82, null], "900 K": [-320, -280, -120, null]}, "conductivity_over_relaxation_time_1e18_per_ohm_m_s": {"300 K": [0.16, 1.6, 14, null], "600 K": [0.17, 1.5, 13, null], "900 K": [0.82, 1.6, 13, null]}, "undoped_seebeck_coefficient_microvolt_per_K": {"300 K": -398, "600 K": -166, "900 K": -90}, "undoped_seebeck_coefficient_with_scattering_by_density_of_states_microvolt_per_K": {"300 K": -792, "600 K": -446, "900 K": -319}, "undoped_conductivity_over_relaxation_time_1e18_per_ohm_m_s": {"300 K": 0.00012, "600 K": 0.069, "900 K": 0.78}, "undoped_carriers_of_each_sign_per_cm3": {"300 K": 520000000000000.0, "600 K": 3.2e+17, "900 K": 3.9e+18}, "fermi_level_above_the_conduction_band_bottom_eV": {"300 K": [-0.06, 0.01, 0.14, null], "600 K": [-0.17, -0.05, 0.12, null], "900 K": [-0.19, -0.12, 0.09, null]}, "conductivity_mass_in_electron_masses": {"300 K": [0.17, 0.17, 0.2, null], "600 K": [0.19, 0.19, 0.21, null], "900 K": [0.21, 0.21, 0.22, null]}, "seebeck_mass_in_electron_masses": {"300 K": [0.49, 0.5, 0.52, null], "600 K": [0.51, 0.51, 0.53, null], "900 K": [0.53, 0.53, 0.55, null]}, "highest_power_factor_over_relaxation_time_1e10_W_per_m_K2_s": {"300 K": 8.3, "600 K": 22, "900 K": 40}, "doping_at_that_power_factor_per_cm3": {"300 K": 3e+19, "600 K": 9e+19, "900 K": 2e+20}, "seebeck_coefficient_at_that_power_factor_microvolt_per_K": {"300 K": -138, "600 K": -139, "900 K": -134}, "gap_of_these_bands_eV": 0.54}, "ground_state": {"method": "r²SCAN", "program": "our DFT code", "energy_above_hull_meV_per_atom": 0, "magnetic_order_without_4f_moments": "none"}, "notes_on_the_results": {"notes": ["The bands are r²SCAN's, corrected by a fit to HSE06's own levels at 64 k-points. Near the edges the fit misses a point that is left out of it by about 4 meV, on average.", "The bands have a gap of 0.54 eV, against a gap of 0.10 eV in r²SCAN. The 4f electrons of Pr are held in the core. That leaves out their moments, which would scatter the carriers, and their levels, which may lie in the gap and trap them.", "Within 0.3 eV of their bottom, the conduction bands have minima at X (3 valleys). Valleys with a barrier of under 15 meV between them count as one.", "These bands leave out spin–orbit coupling, which our DFT code can't give with the PAW files that we made to hold 4f in the core. It would change the coefficient wherever it splits or moves a band's edge. In VASP's r²SCAN, the bands have a gap of 0.05 eV with it, and a gap of 0.14 eV without.", "The undoped crystal's own electrons and holes change the coefficient by 10 μV/K or more up to 10¹⁸ per cm³ at 600 K and up to 10¹⁹ at 900 K, and the second set's often at heavier doping and lower temperature too. Those values hang on the gap, and on giving electrons and holes the same relaxation time.", "A null Seebeck coefficient at one doping is where the Fermi level would lie over 0.5 eV beyond the gap, which wasn't calculated.", "The remaining notes are on the crystal's structure and ground state.", "In r²SCAN, a gap as narrow as this crystal's is often half the real one, or less."]}, "run_times": {"this_property": ["Our DFT code, r²SCAN single point with band energies, 7 runs (2 atoms, 11×11×11 k-mesh): from 5 s (bands at 45 k-points) to 8 s (bands at 98 k-points) on 4 vCPUs (Intel Xeon), summing to 41 s.", "Gaussian-process model of a hybrid's correction to the bands, 3 runs: 1 to 2 s each on 4 vCPUs (AMD EPYC), summing to 5 s.", "Our DFT code, HSE06 single point with band energies, 2 runs (2 atoms, 6×6×6 k-mesh, light settings): 48 s (bands at 28 k-points) and 54 s (bands at 20 k-points) on 16 vCPUs (Intel Xeon).", "BoltzTraP2, band interpolation and Boltzmann transport (2 atoms, 4 bands, 262 irreducible k-points): 30 s on 4 vCPUs (AMD EPYC).", "BoltzTraP2, band interpolation and search for valleys (2 atoms, 4 bands, 262 irreducible k-points): 41 s on 4 vCPUs (AMD EPYC).", "Together these used 35 vCPU-minutes."]}}